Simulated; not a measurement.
{"formula": "Sr4Pd3Cu", "space_group": "Pmm2", "property": "electric field gradients and quadrupole couplings", "method": {"name": "r²SCAN", "program": "our DFT code", "known_error": "In our tests on 74 crystals, 83 quadrupole couplings of various elements lay typically 10% from the measured ones, and within 25% four times in five, though small ones can be far off."}, "notes": ["The gradients are for atoms at rest. Vzz is the tensor's principal value of largest size. A coupling is the size of eQVzz/h, for the isotope's tabulated quadrupole moment Q (Stone, IAEA, INDC(NDS)-0833, 2021). A site's number counts its element's sites in the structure's order."], "caution": "Some of these results are doubtful; see the notes after them.", "structure": {"cell": {"a": 4.299, "b": 4.466, "c": 11.442}, "sites": [["Sr", "1a", 0, 0, 0], ["Sr", "1b", 0, 0.5, 0.284], ["Sr", "1c", 0.5, 0, 0.5028], ["Sr", "1d", 0.5, 0.5, 0.7747], ["Pd", "1a", 0, 0, 0.7143], ["Pd", "1b", 0, 0.5, 0.5669], ["Pd", "1c", 0.5, 0, 0.1981], ["Cu", "1d", 0.5, 0.5, 0.0835]], "relaxed_in": "r²SCAN", "starting_structure": "a calculated one from the Alexandria database"}, "values": {"sites": {"Sr1": {"Vzz_1e21_V_per_m2": 2.54, "asymmetry": 0.35, "isotope": "87Sr", "quadrupole_coupling_size_MHz": 18.8, "highest_NQR_line_MHz": 3.1}, "Sr2": {"Vzz_1e21_V_per_m2": -1.32, "asymmetry": 0.64, "isotope": "87Sr", "quadrupole_coupling_size_MHz": 9.74, "highest_NQR_line_MHz": 1.57}, "Sr3": {"Vzz_1e21_V_per_m2": -3.1, "asymmetry": 0.47, "isotope": "87Sr", "quadrupole_coupling_size_MHz": 22.8, "highest_NQR_line_MHz": 3.73}, "Sr4": {"Vzz_1e21_V_per_m2": -3.54, "asymmetry": 0.84, "isotope": "87Sr", "quadrupole_coupling_size_MHz": 26.1, "highest_NQR_line_MHz": 4.09}, "Pd1": {"Vzz_1e21_V_per_m2": 6.9, "asymmetry": 0.23, "isotope": "105Pd", "quadrupole_coupling_size_MHz": 110, "highest_NQR_line_MHz": 32.7}, "Pd2": {"Vzz_1e21_V_per_m2": 7.16, "asymmetry": 0.36, "isotope": "105Pd", "quadrupole_coupling_size_MHz": 114, "highest_NQR_line_MHz": 33.4}, "Pd3": {"Vzz_1e21_V_per_m2": 5.54, "asymmetry": 0.51, "isotope": "105Pd", "quadrupole_coupling_size_MHz": 88.4, "highest_NQR_line_MHz": 25.3}, "Cu": {"Vzz_1e21_V_per_m2": 4.43, "asymmetry": 0.75, "Vzz_axis": "along a", "isotope": "63Cu", "quadrupole_coupling_size_MHz": 23.5, "highest_NQR_line_MHz": 12.8}}}, "ground_state": {"method": "r²SCAN", "program": "our DFT code", "energy_above_hull_meV_per_atom": 6, "magnetic_order": "none"}, "notes_on_the_results": {"notes": ["By Löwdin's projections, Cu's d orbitals hold 9.79 electrons, and dxy + dx²−y² − (dxz + dyz)/2 − dz² is −0.01, with z along the axis of Vzz. These counts move charge from anions to cations, so they compare only between sites with like neighbours, and to about 0.03 electron. A positive imbalance makes Vzz more positive, but uneven p orbitals, which aren't counted, often outweigh it.", "The gradient at Pd1, Pd2 and Pd3 is what is left of large parts that cancel. In our repeats of gradients over 0.3 × 10²¹ V/m² that passed our other checks, our DFT code's and VASP's sizes differed by over a quarter at 3 of 36 sites of Pd and 12 of 55 of Pt.", "At Sr1, Sr2, Sr3, Sr4, Pd1, Pd2 and Pd3, a coarser mesh of k-points may change the gradient by up to a quarter, or by 0.04 × 10²¹ V/m² where it is small.", "Where the asymmetry is near 1, Vzz's sign and axis say little."]}, "run_times": {"this_property": ["Our DFT code, r²SCAN single point with electric field gradients, 2 runs (8 atoms): 23 s (880 k-points) and 50 s (1,820 k-points) on 16 vCPUs (AMD EPYC).", "Our DFT code, r²SCAN single point (8 atoms, 384 k-points): 66 s on 4 vCPUs (AMD EPYC).", "Together these used 24 vCPU-minutes."]}}